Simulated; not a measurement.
{"formula": "Ag2GeAsSe4", "space_group": "P1", "property": "electric field gradients and quadrupole couplings", "method": {"name": "r²SCAN", "program": "dft", "known_error": "In our tests on 74 crystals, 83 quadrupole couplings of various elements lay typically 10% from the measured ones, and within 25% four times in five, though small ones can be far off."}, "notes": ["The gradients are for atoms at rest. Vzz is the tensor's principal value of largest size. A coupling is the size of eQVzz/h, for the isotope's tabulated quadrupole moment Q (Stone, IAEA, INDC(NDS)-0833, 2021). A site's number counts its element's sites in the structure's order."], "caution": "Some of these results are doubtful; see the notes after them.", "structure": {"cell": {"a": 4.15, "b": 6.698, "c": 6.847, "alpha": 82.23, "beta": 87.66, "gamma": 73.8}, "sites": [["Ag", "1a", 0, 0, 0], ["Ag", "1a", 0.2327, 0.5268, 0.7434], ["Ge", "1a", 0.4754, 0.0393, 0.4986], ["As", "1a", 0.6915, 0.5277, 0.2387], ["Se", "1a", 0.196, 0.7696, 0.3748], ["Se", "1a", 0.4472, 0.2537, 0.1588], ["Se", "1a", 0.6033, 0.725, 0.9078], ["Se", "1a", 0.9566, 0.2446, 0.6519]], "relaxed_in": "r²SCAN", "starting_structure": "a calculated one from the Alexandria database"}, "values": {"sites": {"Ag1": {"Vzz_1e21_V_per_m2": 5.3, "asymmetry": 0.05}, "Ag2": {"Vzz_1e21_V_per_m2": -6.43, "asymmetry": 0.34}, "Ge": {"Vzz_1e21_V_per_m2": -6.29, "asymmetry": 0.94, "isotope": "73Ge", "quadrupole_coupling_size_MHz": 29.8, "highest_NQR_line_MHz": 4.6}, "As": {"Vzz_1e21_V_per_m2": -9.48, "asymmetry": 0.2, "Vzz_axis": "at 49° to its shortest bond (to Se)", "isotope": "75As", "quadrupole_coupling_size_MHz": 71.3, "highest_NQR_line_MHz": 35.9}, "Se1": {"Vzz_1e21_V_per_m2": 19.3, "asymmetry": 0.45}, "Se2": {"Vzz_1e21_V_per_m2": 21.0, "asymmetry": 0.91}, "Se3": {"Vzz_1e21_V_per_m2": 23.6, "asymmetry": 0.38}, "Se4": {"Vzz_1e21_V_per_m2": 11.1, "asymmetry": 0.9}}}, "ground_state": {"method": "r²SCAN", "program": "dft", "energy_above_hull_meV_per_atom": 82, "magnetic_order": "none"}, "notes_on_the_results": {"notes": ["By Löwdin's projections, As's p orbital along the axis of Vzz holds 1.05 electrons, and the two across it 0.89 each on average. These counts move charge from anions to cations, so they compare only between sites with like neighbours, and to about 0.03 electron. In our tests an imbalance of under 0.2 electron followed the gradient poorly.", "At Ag1, Ag2, Ge, Se1, Se2, Se3 and Se4, a coarser mesh of k-points may change the gradient by up to a quarter, or by 0.04 × 10²¹ V/m² where it is small.", "Where the asymmetry is near 1, Vzz's sign and axis say little."]}, "run_times": {"this_property": ["r²SCAN single point with electric field gradients, 2 runs (8 atoms): 52 s (1,120 k-points) and 1.7 min (2,340 k-points) on 16 vCPUs (AMD EPYC).", "r²SCAN single point (8 atoms, 540 k-points): 52 s on 16 vCPUs (AMD EPYC).", "Together these used 55 vCPU-minutes."]}}